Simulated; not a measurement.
{"formula": "Bi2MnIrO8", "space_group": "Cmmm", "property": "magnetic ground state among collinear orders", "method": {"name": "r²SCAN+U (U = 1.7 eV on Mn)", "program": "dft", "known_error": "On oxides and halides with a U in our tests, it told rightly whether a magnet has a net moment or is an antiferromagnet in 158 of 184, missed measured ordered moments by 0.3 μB on average, and gave an order to 10 of 11 that really have none. Its competing phases and elements may have used any of our builds. Put on one zero, their energies agreed within 0.13 meV per atom in nine of ten, but about one magnetic run in fifty ended in another state."}, "notes": ["The moments are spins alone, and a site's is that within a sphere whose radius is about 0.4 of its atom's shortest bond. That holds only a third to three quarters of a 4d or 5d ion's spin.", "A label such as O1 counts that element's sites, in the structure's order.", "The values with spin–orbit coupling rest on a further run, with no atom moved and the spins started along c. All the others leave it out.", "The magnetic orders were compared without spin–orbit coupling, which is strong on Ir, and can change which is lowest."], "caution": "Some of these results are doubtful; see the notes after them.", "structure": {"cell": {"a": 6.65, "b": 6.78, "c": 6.763}, "sites": [["Bi", "4k", 0, 0, 0.2477], ["Mn", "2b", 0.5, 0, 0], ["Ir", "2c", 0.5, 0, 0.5], ["O", "4g", 0.2095, 0, 0], ["O", "4h", 0.2137, 0, 0.5], ["O", "8n", 0, 0.3222, 0.2624]], "relaxed_in": "r²SCAN+U (U = 1.7 eV on Mn)", "starting_structure": "a calculated one from the Alexandria database"}, "values": {"magnetic_order": "antiferromagnetic", "kind_of_order_is_decided_in_this_method": false, "net_moment_μB_per_formula_unit": 0.0, "site_moments_μB": {"Mn": [3.52, -3.52], "Ir": [0.57, -0.57], "O1": [0.05, -0.05], "O2": [0.1, -0.1], "O3": [0.11, -0.11, 0.0]}, "with_spin_orbit": {"sizes_of_spin_moments_μB": {"Mn": 3.53, "Ir": 0.5}}, "without_it_on_the_same_k_points": {"sizes_of_spin_moments_μB": {"Mn": 3.52, "Ir": 0.59}}, "list_of_orders": [{"order": "the ground state's order (spins opposed in half of the Ir–Mn pairs at 3.39 Å, all of the Mn–Mn pairs at 4.74 Å and all of the Ir–Ir pairs at 4.74 Å)", "energy_meV_per_magnetic_atom": -19.6}, {"order": "spins opposed in half of the Ir–Mn pairs at 3.39 Å, all of the Mn–Mn pairs at 4.74 Å and half of the Ir–Ir pairs at 4.74 Å", "energy_meV_per_magnetic_atom": -18.9}, {"order": "spins opposed in all of the Ir–Mn pairs at 3.39 Å, all of the Mn–Mn pairs at 4.74 Å and all of the Ir–Ir pairs at 4.74 Å", "energy_meV_per_magnetic_atom": -16.4}, {"order": "Ir opposed to Mn (spins opposed in all of the Ir–Mn pairs at 3.39 Å, none of the Mn–Mn pairs at 4.74 Å and none of the Ir–Ir pairs at 4.74 Å)", "energy_meV_per_magnetic_atom": -1.3}, {"order": "parallel spins", "energy_meV_per_magnetic_atom": 0}]}, "ground_state": {"method": "r²SCAN+U", "program": "dft", "energy_above_hull_meV_per_atom": 124}, "notes_on_the_results": {"notes": ["By their coarse meshes of k-points, the list's energies can be several meV off.", "Spins are opposed in half of the Ir–Mn pairs at 3.38 Å and in all of the Ir–Ir pairs at 4.75 Å.", "This is the lowest state found from ten collinear starts. The list's distances and energies, per Mn or Ir atom, are from rougher runs with fewer k-points, on the structure relaxed from parallel spins. With the two compared states relaxed and with the full k-points, this state lies 17.4 meV per Mn or Ir atom below parallel spins. The list leaves out further states, from −14.3 up.", "The electrons with a U may settle in several states, and this is the lowest that a search found in this cell.", "The crystal comes out as a metal with its U, which suits insulators: a U favours moments, and an order of charges or orbitals that would open a gap can be missed."]}}